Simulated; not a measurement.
{"formula": "Li4CrW3O12", "space_group": "P1", "property": "relaxed structure and formation energy", "method": {"name": "r²SCAN+U (U = 1 eV on Cr and 3 eV on W)", "program": "dft", "known_error": "On oxides and halides with a U in our tests, it missed measured formation enthalpies by 0.03 eV per atom and volumes by 1% on average. Its competing phases and elements may have used any of our builds. Put on one zero, their energies agreed within 0.13 meV per atom in nine of ten, but about one magnetic run in fifty ended in another state."}, "notes": ["A learned potential took the relaxation's first steps, and DFT finished it. No distortion of lower symmetry was looked for, except any that an order of spins or orbitals brings, so the crystal may be unstable against one.", "The values with spin–orbit coupling rest on a further run, with no atom moved and the spins started along c. All the others leave it out.", "The hull is built from a list of measured and predicted phases of these elements, in the same method. Most of those were relaxed by a learned potential and then loosely by DFT, which in a few left the potential's cell as it was.", "The energies of the metals with a U, and of O₂, F₂ and Cl₂, each have a shift that is fitted to measured formation enthalpies.", "A label such as Li1 counts that element's sites, in the structure's order.", "The formation energy is relative to bcc Li, Cr's fitted energy, W's fitted energy and O₂'s fitted energy.", "Its gap is called direct or indirect in the zone of the magnetic cell, which is twice as large as the crystal's primitive cell and folds its bands.", "The formation energy isn't corrected for spin–orbit coupling.", "The gap in r²SCAN+U may be too narrow, but a U on Mo or W can also open a gap in a crystal that is really a metal.", "The magnetic orders were compared without spin–orbit coupling, which is strong on W, and can change which is lowest.", "r²SCAN+U can choose the wrong magnetic order, or give one to a crystal that really has none."], "caution": "Some of these results are doubtful; see the notes after them.", "structure": {"cell": {"a": 5.05, "b": 5.383, "c": 7.423, "alpha": 94.54, "beta": 90.29, "gamma": 90.03}, "sites": [["Li", "1a", 0, 0, 0], ["Li", "1a", 0.004, 0.106, 0.4177], ["Li", "1a", 0.4893, 0.4645, 0.0068], ["Li", "1a", 0.5122, 0.4678, 0.481], ["Cr", "1a", 0.5026, 0.0542, 0.1987], ["W", "1a", -0.0092, 0.5546, 0.7229], ["W", "1a", 0.0128, 0.5638, 0.2233], ["W", "1a", 0.4998, 0.0462, 0.6989], ["O", "1a", 0.1323, 0.5558, 0.4557], ["O", "1a", 0.1781, 0.8592, 0.762], ["O", "1a", 0.1914, 0.2624, 0.1413], ["O", "1a", 0.298, 0.7454, 0.1364], ["O", "1a", 0.3015, 0.3733, 0.7626], ["O", "1a", 0.3882, 0.0716, 0.4578], ["O", "1a", 0.6154, 0.0669, 0.9398], ["O", "1a", 0.6925, 0.7317, 0.6353], ["O", "1a", 0.7047, 0.369, 0.2567], ["O", "1a", 0.8178, 0.2559, 0.6306], ["O", "1a", 0.8198, 0.8625, 0.2517], ["O", "1a", 0.867, 0.5598, 0.9515]], "relaxed_in": "r²SCAN+U (U = 1 eV on Cr and 3 eV on W)", "before_relaxation": {"source": "a calculated one from the Alexandria database", "space_group": "P1", "cell": {"a": 5.172, "b": 5.484, "c": 7.503, "alpha": 94.36, "beta": 90.34, "gamma": 90.04}, "sites": [["Li", "1a", 0, 0, 0], ["Li", "1a", 0.0107, 0.1075, 0.4172], ["Li", "1a", 0.4991, 0.4601, 0.0083], ["Li", "1a", 0.5109, 0.471, 0.48], ["Cr", "1a", 0.5074, 0.047, 0.2048], ["W", "1a", 0.0004, 0.5517, 0.7142], ["W", "1a", 0.0115, 0.5568, 0.2136], ["W", "1a", 0.5032, 0.0449, 0.7047], ["O", "1a", 0.1288, 0.5485, 0.46], ["O", "1a", 0.1797, 0.857, 0.7689], ["O", "1a", 0.1968, 0.2549, 0.1484], ["O", "1a", 0.306, 0.7377, 0.1447], ["O", "1a", 0.308, 0.3716, 0.7659], ["O", "1a", 0.3909, 0.0658, 0.4621], ["O", "1a", 0.6198, 0.0619, 0.9475], ["O", "1a", 0.6962, 0.7271, 0.6418], ["O", "1a", 0.7085, 0.3639, 0.2605], ["O", "1a", 0.8205, 0.2503, 0.6375], ["O", "1a", 0.8275, 0.8582, 0.256], ["O", "1a", 0.8793, 0.553, 0.9549]]}}, "values": {"formation_energy_eV_per_atom": -2.301, "energy_above_hull_meV_per_atom": 35, "band_gap_eV": 1.23, "gap_is_direct": false, "least_direct_gap_eV": 1.3, "density_g_per_cm3": 6.8, "volume_Å3_per_atom": 10.06, "magnetic_order": "antiferromagnetic", "kind_of_order_is_decided_in_this_method": true, "net_moment_μB_per_formula_unit": 0.0, "band_gap_with_spin_orbit_eV": 1.14, "dimensions_of_bonding": 3, "is_polar": true, "nearest_neighbours_Å": {"W–O": 1.81, "Li–O": 1.94, "Cr–O": 1.96}, "neighbours": {"Li1": "6 O at 1.94 to 2.46 Å [LiO₆ octahedron, uneven bonds, angles 69 to 117°]", "Li2": "6 O (3 at 1.96 to 1.97 and 3 at 2.44 to 2.50 Å)", "Li3 and Li4": "6 O at 1.97 to 2.44 Å [LiO₆ octahedron, uneven bonds, angles 71 to 117°]", "Cr": "6 O at 1.96 to 2.01 Å [CrO₆ octahedron]", "W1 and W2": "6 O at 1.81 to 2.14 Å [WO₆ octahedron, uneven bonds, angles 83 to 98°]", "W3": "6 O at 1.87 to 2.05 Å [WO₆ octahedron, angles 85 to 94°]", "O1 and O12": "2 W (1 at 1.81 to 1.83 and 1 at 2.11 to 2.14 Å) and 2 Li (1 at 1.99 to 2.03 and 1 at 2.46 to 2.50 Å)", "O2 and O8": "2 W at 1.89 to 1.99 Å and 1 Li at 1.97 to 2.08 Å", "O3": "1 W at 1.92 Å, 3 Li (1 at 1.94, 1 at 2.15 and 1 at 2.47 Å) and 1 Cr at 1.99 Å", "O4, O6 and O11": "1 W at 1.88 to 1.89 Å, 1 Cr at 1.96 to 2.01 Å and 2 Li (1 at 1.96 to 1.98 and 1 at 2.22 to 2.32 Å)", "O5 and O10": "2 W at 1.88 to 2.05 Å and 2 Li (1 at 1.96 to 2.07 and 1 at 2.26 to 2.44 Å)", "O7": "1 W at 1.87 Å, 1 Cr at 2.01 Å and 2 Li at 2.03 and 2.25 Å", "O9": "1 W at 1.90 Å, 3 Li (1 at 1.97, 1 at 2.24 and 1 at 2.44 Å) and 1 Cr at 1.99 Å"}, "shortest_distances_of_other_pairs_Å": {"Li–Cr": 2.72, "Li–W": 2.89, "Li–Li": 3.11, "Cr–W": 3.63, "W–W": 3.64}, "lowest_mixture_of_other_formulas": [{"formula": "Li2WO4", "space_group": "I4_1/amd", "share_of_atoms": 0.7, "formation_energy_eV_per_atom": -2.369, "structure_is_from": "the Materials Project"}, {"formula": "CrWO4", "space_group": "Cmmm", "share_of_atoms": 0.3, "formation_energy_eV_per_atom": -2.262, "structure_is_from": "the Materials Project"}], "energy_above_that_mixture_meV_per_atom": 35}, "notes_on_the_results": {"notes": ["Through its 6 O, each Li shares faces with 0 to 1 Cr and 0 to 1 W, edges with 0 to 3 Li, 0 to 2 Cr and 1 to 3 W, and corners with 2 to 8 Li (Li–O–Li 113 to 152°), 0 to 1 Cr and 2 to 3 W. Through its 6 O, Cr shares a face with 1 Li, edges with 5 Li, and corners with 1 Li and 6 W. Through its 6 O, W1 shares edges with 4 Li, and corners with 2 Li and 6 W (W–O–W 137 to 145°). Through its 6 O, W2 shares faces with 2 Li, edges with 2 Li, and corners with 4 Li, 4 Cr and 2 W (W–O–W 140 to 141°). Through its 6 O, W3 shares a face with 1 Li, an edge with 1 Li, and corners with 5 Li, 2 Cr and 4 W (W–O–W 137 to 145°).", "Learned potentials relaxed some other structures of this formula and put them higher, and DFT didn't calculate them, so one may still be lower.", "Occupations of the d shells' natural orbitals, out of 1 for each spin, with U = 1 eV on Cr and 3 eV on W: Cr, majority 0.98, 0.97 × 2, 0.30, 0.29 and minority 0.24, 0.23, 0.10, 0.09 × 2; W1, majority 0.40, 0.39, 0.37, 0.34, 0.32 and minority 0.40, 0.38, 0.35, 0.33, 0.32; W2, 0.40, 0.38, 0.37, 0.34, 0.33 in both spins; W3, majority 0.93, 0.39, 0.34, 0.33, 0.30 and minority 0.37, 0.33, 0.28, 0.26, 0.19.", "The electrons with a U may settle in several states, and this is the lowest that a search found in this cell."]}, "run_times": {"relaxation_and_ground_state": ["The learned potential PET-OMat, first guess at the structure, which DFT may not use (20 atoms): 8 s on 4 vCPUs (Intel Xeon).", "r²SCAN+U single point, 24 runs (spin-polarised): from 8 s (20 atoms, 64 k-points, light settings) to 69 s (20 atoms, 200 k-points) on 16 vCPUs, summing to 11 min.", "r²SCAN+U single point (20 atoms, 60 k-points, light settings): 17 s on 4 vCPUs (AMD EPYC).", "r²SCAN+U search for the lowest filling of the orbitals, 2 runs (spin-polarised, light settings): 26 s (40 atoms, 8 k-points) and 3.8 min (20 atoms, 18 k-points) on 4 vCPUs.", "r²SCAN+U relaxation, 2 runs (spin-polarised): 36 s (20 atoms, 90 k-points, 10 steps) and 96 s (40 atoms, 24 k-points, 6 steps) on 16 vCPUs.", "r²SCAN+U single point with band energies, 3 runs (40 atoms, spin-polarised): from 20 s (16 k-points, bands at 11 k-points) to 2.1 min (100 k-points, bands at 69 k-points) on 16 vCPUs (Intel Xeon), summing to 4.2 min.", "r²SCAN+U+SOC single point with band energies (40 atoms, 16 k-points, bands at 11 k-points): 41 s on 16 vCPUs (AMD EPYC).", "Together these used 5.1 vCPU-hours."]}}